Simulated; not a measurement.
{"material": "amorphous Hf₉₁Sc₉ oxynitride with 7% N", "nominal_atomic_percent": {"Hf": 31.5, "N": 4.58, "O": 60.81, "Sc": 3.12}, "how_its_cells_were_made": "The learned potential PET-MAD-S 1.6 cooled 6 melts of about 101 atoms (starting temperature 4000 to 4500 K) at 88 to 290 K/ps, with its pressure corrected to DFT's, to 45% of their starting temperature, and then to 300 K in a few ps. VASP, in r²SCAN+rVV10 without spin, then relaxed each glass's atoms and volume at 0 K. Springs kept the hot anions from pairing. So fast a quench leaves more disorder than a real glass has, and the composition may really crystallise or unmix.", "cell": "Number 6 of 6. One cell's values scatter about the glass's.", "atoms_in_the_cell": {"Hf": 32, "N": 5, "O": 61, "Sc": 3}, "structure": {"method": "A learned potential's quench, last relaxed in r²SCAN+rVV10 by our DFT code.", "cubic_cell_side_angstrom": 10.752, "positions_angstrom": {"Hf": [[0.7, 0.36, 8.75], [1.38, 2.77, 6.1], [1.96, 9.69, 5.48], [8.34, 2.31, 6.12], [2.95, 4.18, 3.61], [4.65, 7.54, 4.33], [3.86, 0.55, 10.07], [5.38, 4.58, 5.62], [4.95, 6.74, 7.93], [10.32, 8.21, 7.16], [1.75, 8.0, 9.44], [9.52, 8.25, 10.63], [10.12, 0.35, 1.38], [3.1, 3.63, 8.97], [7.14, 10.05, 7.93], [5.21, 3.35, 1.25], [7.53, 8.33, 2.72], [2.75, 1.09, 2.8], [5.8, 10.38, 4.55], [2.0, 6.16, 6.48], [7.22, 6.36, 10.49], [2.07, 8.92, 1.88], [6.39, 3.62, 8.47], [10.32, 3.27, 3.41], [4.69, 7.0, 1.2], [0.81, 3.0, 0.35], [8.53, 2.71, 10.53], [1.55, 5.99, 1.17], [4.37, 1.56, 6.35], [7.7, 1.48, 2.93], [7.6, 7.14, 6.08], [6.67, 10.35, 0.43]], "N": [[3.98, 6.16, 5.66], [6.64, 10.3, 2.66], [1.04, 7.8, 5.6], [2.8, 7.56, 0.38], [8.66, 6.97, 9.2]], "O": [[1.08, 1.42, 1.66], [0.96, 7.31, 2.63], [10.26, 1.23, 10.22], [6.14, 2.85, 6.49], [5.44, 10.24, 9.49], [0.53, 9.54, 0.7], [10.67, 9.06, 9.06], [6.43, 8.46, 4.78], [7.21, 0.99, 4.84], [5.27, 1.29, 0.68], [1.62, 2.48, 3.98], [9.53, 5.11, 3.31], [8.91, 9.34, 1.54], [10.17, 3.87, 9.88], [9.45, 6.37, 6.41], [5.63, 0.05, 6.64], [6.93, 5.62, 4.82], [9.74, 2.86, 1.47], [8.36, 6.85, 1.3], [1.36, 4.98, 4.85], [3.86, 8.32, 2.68], [8.37, 3.71, 7.56], [4.1, 1.86, 8.32], [5.95, 5.29, 1.17], [2.47, 0.91, 6.13], [8.16, 0.94, 0.91], [5.99, 6.93, 2.9], [2.42, 10.02, 9.21], [3.56, 3.32, 5.52], [1.7, 10.17, 3.56], [4.32, 0.96, 4.18], [7.06, 1.99, 9.36], [3.41, 2.85, 2.06], [6.58, 5.62, 7.24], [7.16, 3.12, 1.66], [9.6, 1.04, 3.24], [5.26, 6.67, 9.86], [6.28, 8.33, 0.78], [3.89, 9.18, 5.25], [3.03, 7.34, 8.0], [3.36, 5.68, 2.28], [7.6, 4.48, 9.91], [8.13, 3.18, 4.04], [8.03, 9.7, 9.76], [6.18, 8.17, 7.4], [8.49, 8.9, 6.82], [4.52, 4.59, 7.81], [0.32, 6.92, 10.65], [2.09, 4.55, 10.46], [2.18, 1.93, 9.93], [1.86, 4.28, 7.45], [4.82, 3.67, 10.1], [0.56, 10.05, 6.93], [1.08, 4.22, 2.13], [0.64, 6.65, 8.09], [0.6, 1.95, 7.7], [5.15, 4.09, 3.59], [10.23, 2.81, 5.45], [8.78, 7.7, 4.18], [3.16, 10.6, 1.21], [8.36, 0.75, 7.29]], "Sc": [[10.49, 6.65, 4.2], [9.55, 5.28, 8.43], [7.39, 4.95, 2.98]]}}, "density": {"method": "The volume that VASP's r²SCAN+rVV10 gave after the learned potential's quench.", "known_error": "It was 4% from the measured density (root mean square) in 45 oxide glasses and dense films.", "g_per_cm3": 9.21}, "thermal_conductivity": {"method": "Calculated by the harmonic theory of Allen and Feldman, in r²SCAN+rVV10 without spin, by our plane-wave PAW DFT code. That relaxed the cell's atoms again at its volume, to 0.003 eV/Å, and found its force constants by perturbation theory, at 500 eV and Γ. They were interpolated to 4×4×4 wavevectors, with the long-ranged forces of the Born charges. A mode's diffusivity sums its couplings to the others by the heat flux, and we gave that sum's delta function a Gaussian's standard deviation of 1.1 meV, which is four spacings of the lower half of the modes. The modes have Bose–Einstein statistics, and the structure is frozen at every temperature. Anharmonicity, the long free paths of sound waves, any electrons' heat and a film's interfaces are left out.", "known_error": "It usually reads low, and it failed its check on films. For about 55 bulk oxide glasses at room temperature, it gave a median 0.8 of the measured value, and 0.65 to 1.1 for eight in ten. About a quarter of those were measured as diffusivities, which we multiplied by our own heat capacities. For 19 oxide and nitride films the median was 0.8 too, but that range was 0.5 to 1.6, and it predicted the changes between one laboratory's films no better than assuming none. In–Zn and In–Ga–Zn oxides read 0.45 to 0.75, and no oxide of Hf or Zr could be checked. Other temperatures are nearly unchecked, and the cold values can be much lower still, as Si₃N₄'s was at 100 K.", "at_300_k_w_per_m_k": 0.85, "along_x_y_and_z_at_300_k_w_per_m_k": [0.875, 0.832, 0.844], "by_temperature_w_per_m_k": {"100 K": 0.415, "150 K": 0.575, "200 K": 0.697, "250 K": 0.786, "300 K": 0.85, "400 K": 0.93, "500 K": 0.975, "600 K": 1.0}}, "dielectric_response": {"method": "Perturbation theory in r²SCAN+rVV10 by our DFT code, on a shifted 2×2×2 mesh, with the ions' part from the harmonic modes at Γ. One soft mode can dominate that part in a cell.", "known_error": "These weren't themselves checked against measurements. In 356 oxide cells both constants were a median 2% above those of a method in VASP, whose static constant erred by about 25% against measured oxides. That one was 1.6 to 1.8 times too high for five of nine films with much La or Zr, and only 0.4 to 0.6 of the four highest measured constants, those of Nb₂O₅, SrTa₂O₆, LaLuO₃ and a bismuth borate.", "electronic_dielectric_constant": 4.65, "static_dielectric_constant": 21.0, "mean_born_charges_e": {"Hf": 4.96, "N": -3.12, "O": -2.55, "Sc": 4.02}}, "notes_on_the_results": {"remarks": ["2 of the 6 melts showed Bragg peaks at first, and ended amorphous only when cooled again, faster."]}, "run_times": ["r²SCAN+rVV10 relaxation, perturbation theory with a field and Allen–Feldman sums in our DFT code (101 atoms): 758 s on 16 vCPUs (AMD EPYC)."]}